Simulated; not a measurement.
{"property": "XPS core-level shifts at a defect", "host": "rock-salt MgO", "formula": "MgO", "space_group": "Fm-3m", "defect": "Ge on a site of Mg", "symbol": "Ge_Mg(+2)", "charge": 2, "series": ["Core-level shifts of the host's atoms around a guest on a site of Mg in rock-salt MgO"], "method": "Every value is calculated by DFT, and not measured, in the plane-wave PAW program VASP 6.6.1. The cell has 160 sites, on a lattice from r²SCAN in our DFT code, with one mean-value k-point, a cutoff of 410 eV, a finer grid for the density than usual and the PAW files Ge_d_GW, Mg_GW and O. The start is the lowest state of this charge in an earlier search of many sites, shapes and spins, in r²SCAN and HSE06. Its relaxation is in the meta-GGA r²SCAN, as a closed shell. That state's bonds, charges and core levels are used to choose at most three atoms, within 5.5 Å of the defect. On that structure, r²SCAN, the screened hybrid HSE06 and the GGA PBEsol give each one's binding energy as the difference of two total energies (ΔSCF), without and with a whole core hole. Its electron leaves the cell, the valence electrons relax, and the atoms and the other core electrons are held. The hole has no spin, and there is no spin–orbit coupling. Such an energy holds a constant of the PAW file, so only its shift is given, from a reference in the same supercell. Our own code aligns each cell with the perfect one by its far atoms' core levels, and takes out the potential of a charged defect's images, as Kumagai and Oba's point charges (Phys. Rev. B 89, 195205) in the crystal's calculated static permittivity. Bader charges are from critic2, with the smooth valence density summed in the whole density's basins, so they can differ from all-electron ones. The warm-ups start from neutral atoms' density, which in a charged cell draws a harmless warning from VASP's mixer (BRMIX).", "definitions": "A positive shift is to a higher binding energy. It's that between two peaks of one sample, with one Fermi level, in the limit of few defects. A defect that moves the Fermi level also moves all the peaks together, which isn't counted. A charged defect's own potential is counted, with no screening by free carriers or by a nearby defect of the other sign. The initial-state part is from the Kohn–Sham core level in the ground state, and the screening part is the rest, which is negative where the electrons screen the hole better than at the reference. The final state is the one that an SCF with a closed shell reached, and there are no satellites, widths or intensities. Few atoms lie beside a dilute defect, so a shift doesn't show that its peak could be seen. A small v is a vacancy.", "lab_check": "This method missed its lab check, whose mark was a mean miss of 25%. On 36 shifts of a host's atom with one or two known bonds changed, r²SCAN's mean miss was 0.63 eV, or 56% of the measured shifts' mean size (59% in HSE06 and 52% in PBEsol). Of the 34 that were measured at 0.3 eV or more, it gave 33 the right sign and 1 almost no shift, but it gave the smaller shift of Si–H in silicon the wrong sign. All are lines of O, C, Si, Ge or As, so no metal's line was checked, and none was measured at a lone defect in a bulk crystal. They are of the same bond at a surface, at an interface or in a film, where its strain, screening and charge differ. Our shift was too large in 13 of the 14 where our defect was charged (mostly O–H), and too small in 15 of the 22 where it was neutral. On 6 shifts between two forms of a guest, mostly in heavily doped or implanted samples, r²SCAN's mean miss was 2.55 eV (89%), with every sign right. Most of that miss is from two shifts in SiO₂ between forms of opposite charge, which it made about 2.5 times too large.", "known_error": "In our tests in r²SCAN, a cell about twice as large moved 35 shifts at 16 charged defects by a mean 0.02 eV (1.5% of their mean size) and at most 0.08, and 12 shifts at 6 neutral ones by a mean 0.04 eV (6%) and at most 0.15, at a deep defect in silicon. A cutoff of 600 eV with harder PAW files for the light elements moved 20 shifts by a mean 0.01 eV (0.7%). Like atoms' core levels in the perfect cells differ by up to 0.04 eV, and mostly by under 0.01, so a shift of under 0.1 eV means little. Searching 47 defects again, with three times the random moves, found a state that was over 0.1 eV lower at 5 of their 154 stable charges (3%), all in oxides.", "notes": ["Ge's own line isn't given, as this defect is the reference for Ge's other forms in this crystal.", "In our test on one pair of gas molecules, the frozen core of this PAW file for Mg made the Mg 2p shift 13% larger than all-electron ΔSCF's in PySCF."], "lines": [{"line": "O 1s", "atom": "O2", "which": "the O whose bonds the defect changes most, or one of several such, which is on or near a site of its own, 1.9 Å from the nearest part of the defect", "neighbours_in_r²SCAN": "1 Ge at 1.94 Å and 5 Mg at 2.14 to 2.33 Å", "Bader_charge_in_r²SCAN_e": -1.55, "against": "the line of O in the perfect crystal", "shift_eV": {"r²SCAN": 1.55, "HSE06": 1.56, "PBEsol": 1.49}, "agreement_between_methods": "The three methods agree on the sign. They span 0.07 eV, or 5% of their mean size.", "parts_in_r²SCAN_eV": {"initial_state": 1.83, "screening": -0.28}, "alignment_and_images_included_in_r²SCAN_eV": 0.71, "reference_sites_in_r²SCAN": [{"neighbours": "6 Mg at 2.10 Å", "Bader_charge_e": -1.67}]}, {"line": "Mg 2p", "atom": "Mg17", "which": "of the Mg at and around the defect, the one with the largest initial-state shift, which is on or near a site of its own, 4.3 Å from the nearest part of the defect", "neighbours_in_r²SCAN": "6 O at 2.05 to 2.33 Å", "Bader_charge_in_r²SCAN_e": 1.68, "against": "the line of Mg in the perfect crystal", "shift_eV": {"r²SCAN": 0.83, "HSE06": 0.83, "PBEsol": 0.81}, "agreement_between_methods": "The three methods agree on the sign. They span 0.02 eV, or 2% of their mean size.", "parts_in_r²SCAN_eV": {"initial_state": 0.83, "screening": 0.0}, "alignment_and_images_included_in_r²SCAN_eV": 0.66, "reference_sites_in_r²SCAN": [{"neighbours": "6 O at 2.10 Å", "Bader_charge_e": 1.67}]}], "structure_in_r²SCAN": {"shape": "One Ge lies on a 6-fold site of Mg, with 6 O at 1.94 Å.", "largest_force_eV_per_Å": 0.02, "triplet_above_the_closed_shell_at_this_structure_and_k_point_eV": 5.45, "nearest_and_most_shifted_atoms": {"columns": "atom, x, y and z (Å from the defect's middle), Bader charge (e), and initial-state shift (eV; Mg 2p and O 1s) from its own site in the perfect crystal, or for one of the defect's own atoms from its reference", "rows": ["Ge1 0.000 0.000 0.000 +2.44 –", "O2 0.000 0.000 -1.939 -1.55 +1.83", "O3 1.940 0.000 0.000 -1.55 +1.83", "O4 -1.940 0.000 0.001 -1.55 +1.83", "O5 0.000 -1.940 0.000 -1.55 +1.83", "O6 0.000 0.000 1.940 -1.55 +1.83", "O7 0.000 1.940 0.001 -1.55 +1.83", "Mg8 2.131 0.000 -2.131 +1.67 +0.81", "Mg9 -2.131 0.000 -2.130 +1.67 +0.81", "Mg10 2.131 0.000 2.131 +1.67 +0.81", "Mg11 -2.130 0.000 2.131 +1.67 +0.81", "Mg12 0.000 -2.133 -2.131 +1.67 +0.81", "Mg13 0.000 2.133 -2.131 +1.67 +0.81", "Mg14 0.000 -2.132 2.132 +1.67 +0.81", "Mg15 -2.131 -2.132 0.001 +1.67 +0.81", "Mg16 2.132 -2.132 0.000 +1.67 +0.81", "Mg17 0.000 0.000 -4.270 +1.68 +0.83", "Mg18 4.271 0.000 0.001 +1.68 +0.83"]}, "primitive_cell_Å": ["2.1019 -2.1019 0.0000", "-2.1019 0.0000 -2.1019", "2.1019 2.1019 0.0000"], "supercell_matrix": [[1, 4, 5], [-1, -2, 3], [3, -2, -1]], "nearest_image_Å": 12.6}, "run_times": ["r²SCAN relaxation in VASP, with core levels and a triplet's single point (160 atoms): 649 s on 16 vCPUs (AMD EPYC).", "r²SCAN relaxation of the perfect cell in VASP, with core levels (160 atoms): 172 s on 16 vCPUs (AMD EPYC).", "r²SCAN single point in VASP, and its Bader charges in critic2, 2 runs (160 atoms): 252 to 256 s each on 16 vCPUs (AMD EPYC, Intel Xeon).", "r²SCAN single points without a core hole and with each, in VASP, from a semilocal warm-up, 3 runs (160 atoms): 284 to 988 s each on 16 vCPUs (AMD EPYC, Intel Xeon).", "HSE06 single point without a core hole, in VASP, from a semilocal warm-up, 2 runs (160 atoms): 725 to 738 s each on 16 vCPUs (AMD EPYC).", "HSE06 single point with a core hole, in VASP, from a semilocal warm-up, 4 runs (160 atoms): 479 to 887 s each on 16 vCPUs (AMD EPYC).", "PBEsol single points without a core hole and with each, in VASP, from a semilocal warm-up, 3 runs (160 atoms): 120 to 179 s each on 16 vCPUs (AMD EPYC, Intel Xeon).", "PBEsol single point without a core hole, in VASP, from a semilocal warm-up (160 atoms): 72 s on 16 vCPUs (AMD EPYC)."]}